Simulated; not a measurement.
{"formula": "CsGeBr3", "space_group": "R3m", "property": "the gap in a hybrid made for molecules, with unscreened exchange at long range", "method": {"name": "a long-range corrected hybrid, starting from the crystal as relaxed in r²SCAN+rVV10", "program": "dft", "settings": {"hybrid": "CAM-B3LYP"}, "run_in": "CAM-B3LYP", "as_run": ["The DFT code calculated the crystal as relaxed in r²SCAN+rVV10, with no atom moved, in CAM-B3LYP, which has 19% exact exchange at short range and 65% at long range, with parameters fitted to molecules."], "in_general": "CAM-B3LYP (Yanai et al., 2004) and LC-ωPBE (Vydrov and Scuseria, 2006) lack a crystal's screening. Spin–orbit coupling and zero-point motion are left out. Allowing for those, in our tests CAM-B3LYP's gaps were 1 to 3 eV too wide in semiconductors and main-group oxides, and LC-ωPBE's 4 to 5, reaching 5 and 7 with partly filled d shells. CAM-B3LYP was within about 1 eV in alkali halides and alkaline-earth fluorides. The DFT code gives the levels and the moments. Our own scripts find the band edges, taking levels between the k-mesh's points from a like hybrid of shorter range."}, "notes": ["The DFT code calculated the crystal as relaxed in r²SCAN+rVV10, with no atom moved, in CAM-B3LYP, which has 19% exact exchange at short range and 65% at long range, with parameters fitted to molecules."], "structure": {"cell": {"a": 7.827, "c": 9.849}, "sites": [["Cs", "3a", 0, 0, 0], ["Ge", "3a", 0, 0, 0.4767], ["Br", "9b", 0.1606, 0.8394, 0.3423]], "relaxed_in": "r²SCAN+rVV10", "starting_structure": "a calculated one from the Materials Project"}, "values": {"band_gap_by_CAM-B3LYP_in_eV": 4.06}, "notes_on_the_results": {"notes": ["Band gap (CAM-B3LYP): 4.06 eV, direct, at the zone-boundary point k = (0, 0, 1.5). r²SCAN+rVV10's own gap is 1.20 eV, and direct. Here k is in the reciprocal axes of the conventional cell."]}, "run_times": {"this_calculation": ["CAM-B3LYP single point (5 atoms, 108 k-points): 20 s on 16 vCPUs (AMD EPYC).", "The DFT code, double-range-separated hybrid single point with band energies (5 atoms, 108 k-points, bands at 1 k-point): 32 s on 16 vCPUs (AMD EPYC).", "Together these used 14 vCPU-minutes."]}}